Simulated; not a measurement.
{"formula": "Cs2KTlCl6", "space_group": "Fm-3m", "property": "relaxed structure and formation energy", "method": {"name": "r²SCAN+rVV10", "program": "dft"}, "notes": ["A learned potential took the relaxation's first steps, and DFT finished it. No distortion of lower symmetry was looked for, except any that an order of spins or orbitals brings, so the crystal may be unstable against one.", "The values with spin–orbit coupling rest on a further run, with no atom moved. All the others leave it out.", "The hull is built from a list of measured and predicted phases of these elements, in the same method. Most of those were relaxed by a learned potential and then loosely by DFT, which in a few left the potential's cell as it was.", "Without spin–orbit coupling, which lowers free atoms of Tl, Pb, Bi and Po, the cohesive energy is too high.", "The formation energy is relative to bcc Cs, bcc K, hcp Tl and Cl₂ molecules.", "Our list of phases has no other structure of this formula, so none was compared.", "The relaxed crystal is itself among the listed phases, one from the Materials Project.", "The gap of a halide in r²SCAN+rVV10 is typically 25 to 35% too narrow, by our tests."], "values": {"formation_energy_eV_per_atom": -1.836, "energy_above_hull_meV_per_atom": 13, "cohesive_energy_eV_per_atom": 3.11, "band_gap_eV": 2.94, "gap_is_direct": true, "least_direct_gap_eV": 2.94, "density_g_per_cm3": 3.62, "volume_Å3_per_atom": 33.09, "magnetic_order": "none", "formation_energy_with_spin_orbit_eV_per_atom": -1.827, "band_gap_with_spin_orbit_eV": 2.93, "least_direct_gap_with_spin_orbit_eV": 2.93, "dimensions_of_bonding": 3, "is_polar": false, "nearest_neighbours_Å": {"Tl–Cl": 2.58, "K–Cl": 2.91, "Cs–Cl": 3.89}, "neighbours": {"Cs": "12 Cl at 3.89 Å [CsCl₁₂ cuboctahedron]", "K": "6 Cl at 2.91 Å [KCl₆ octahedron]", "Tl": "6 Cl at 2.58 Å [TlCl₆ octahedron]", "Cl": "1 Tl at 2.58 Å, 1 K at 2.91 Å and 4 Cs at 3.89 Å"}, "lowest_mixture_of_other_formulas": [{"formula": "Cs2TlCl5", "space_group": "Pnma", "share_of_atoms": 0.8, "formation_energy_eV_per_atom": -1.739, "structure_is_from": "the Materials Project"}, {"formula": "KCl", "space_group": "Fm-3m", "share_of_atoms": 0.2, "formation_energy_eV_per_atom": -2.288, "structure_is_from": "the Materials Project"}], "energy_above_that_mixture_meV_per_atom": 13}, "structure": {"cell": {"a": 10.98}, "sites": [["Cs", "8c", 0.25, 0.25, 0.25], ["K", "4a", 0, 0, 0], ["Tl", "4b", 0.5, 0.5, 0.5], ["Cl", "24e", 0.2652, 0, 0]], "relaxed_in": "r²SCAN+rVV10", "before_relaxation": {"source": "a calculated one from the Materials Project", "space_group": "Fm-3m", "cell": {"a": 11.291}, "sites": [["Cs", "8c", 0.25, 0.25, 0.25], ["K", "4a", 0, 0, 0], ["Tl", "4b", 0.5, 0.5, 0.5], ["Cl", "24e", 0.2675, 0, 0]]}}, "notes_on_the_results": {"notes": ["No moments survive from a start with parallel spins.", "The band gap is direct, at Γ."], "on_the_method": {"known_error": "On compounds with a large volume per atom in our tests, it missed measured formation enthalpies by 0.06 eV per atom and volumes by 1.7% on average. Its competing phases and elements may have used any of our builds. Put on one zero, their energies agreed within 0.13 meV per atom in nine of ten, but about one magnetic run in fifty ended in another state."}}, "run_times": {"relaxation_and_ground_state": ["The learned potential PET-MAD, first guess at the structure, which DFT may not use (10 atoms): 13 s on 4 vCPUs (Intel Xeon).", "r²SCAN+rVV10 single point, 3 runs (10 atoms): from 8 s (3×3×3 k-mesh, spin-polarised) to 9 s (5×5×5 k-mesh) on 4 vCPUs (Intel Xeon), summing to 25 s.", "r²SCAN+rVV10 relaxation (10 atoms, 3×3×3 k-mesh, 5 steps): 13 s on 4 vCPUs (Intel Xeon).", "r²SCAN+rVV10 single point with band energies, 2 runs (10 atoms, 3×3×3 k-mesh): 4 s (bands at 5 k-points) and 11 s (bands at 20 k-points) on 4 vCPUs (Intel Xeon).", "r²SCAN+rVV10+SOC single point with band energies (10 atoms, 16 k-points, bands at 6 k-points): 11 s on 16 vCPUs (Intel Xeon).", "Together these used 7.3 vCPU-minutes."]}}